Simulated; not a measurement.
{"formula": "Ca3Pt2P3", "space_group": "Cmcm", "property": "optical response and colour of a metal", "method": {"name": "r²SCAN", "program": "dft", "known_error": "In our tests on 21 metals, its reflectance near 633 nm missed the measured one by 4 percentage points in the median, but by 19 to 28 in copper, TiN and AuAl₂, and in an earlier test by 38 in VN."}, "notes": ["The spectrum is that of independent particles, without local fields or spin–orbit coupling. The free electrons' damping isn't calculated, but taken as 0.1 eV. The transitions between bands are smeared by 0.1 eV, and their lifetimes, which would smooth peaks and dips, are left out.", "A reflectance is a flat surface's at normal incidence, and the colour is that of its mirror reflection in daylight. They and ε are means over polarisations. The film is free-standing and has that mean ε, and the sunlight is AM1.5G. The sphere is far smaller than the wavelength, and a value for a range is a mean over photon energy. The dip is the lowest clear local minimum from 390 to 750 nm, and its place is only rough.", "The lowest plasmon is taken as the first energy at which ε₁ rises through zero with an ε₂ under 2, or under 5 if that zero is sharp. The strongest peak of energy loss can lie far higher. Over 8 eV ε₁ often grazes zero, so the plasmon can be many eV wide, and another zero could have counted. Its energy hasn't been tested against measurement."], "structure": {"cell": {"a": 4.14, "b": 10.553, "c": 14.848}, "sites": [["Ca", "4c", 0, 0.0606, 0.25], ["Ca", "8f", 0, 0.3501, 0.0957], ["Pt", "8f", 0, 0.3641, 0.6161], ["P", "4c", 0, 0.7699, 0.25], ["P", "8f", 0, 0.0737, 0.054]], "relaxed_in": "r²SCAN", "starting_structure": "a calculated one from the Alexandria database"}, "values": {"unscreened_plasma_energy_of_free_electrons_eV": 2.79, "least_unscreened_plasma_energy_over_polarisations_eV": 1.09, "polarisation_of_plasmon_and_onset": "along a", "lowest_plasmon_eV": 15.66, "interband_onset_eV": null, "reflectance_percent": {"450 nm": 37, "550 nm": 37, "633 nm": 34, "650 nm": 35}, "permittivity_at_633_nm": {"ε1": 7.5, "ε2": 9.3}, "dip_in_reflectance": {"wavelength_nm": 610, "reflectance_percent": 34}, "interband_ε2": {"0.5 eV": 3.6, "0.75 eV": 10, "1 eV": 12, "1.25 eV": 12, "1.5 eV": 8.7, "2 eV": 8.9, "3 eV": 9.8, "5 eV": 6.8}, "colour_CIELAB": {"L*": 67, "a*": -2, "b*": -2, "C*": 2}, "sunlight_absorbed_by_an_opaque_piece_percent": 60, "daylight_through_a_10_nm_film_percent": 39, "width_of_hyperbolic_range_eV": 0.53, "absorption_of_a_small_sphere_in_water_um2_per_um3": {"400 to 700 nm": 13, "700 to 1350 nm": 7.3}, "mean_interband_ε2_from_800_to_2500_nm": 10}, "ground_state": {"method": "r²SCAN", "program": "dft", "energy_above_hull_meV_per_atom": 49, "magnetic_order": "none"}, "notes_on_the_results": {"notes": ["The free electrons' plasma energy is 2.79 eV (4.5 along a, 1.6 along b and 1.1 along c). The plasmon is given for light polarised along a, where the crystal conducts best. That polarisation's ε₁ first rises through zero at 1.58 eV, but with an ε₂ of 8.3 that is too damped to count as a plasmon. The lowest zero that is sharp, or has little loss, is the plasmon at 15.66 eV.", "Up to 8 eV, the mean ε₂ of the transitions between bands has local peaks of 13 at 1.1 eV and 11 at 2.5 eV. For light polarised along a, the ε₂ of the transitions between bands is already over 1 at 0.3 eV, the lowest energy that is looked at, so no onset is given. A clear window, in which it stays under 1 just above the plasmon, is looked for only where the plasmon lies under 5 eV.", "At 633 nm, by axis, ε is 3.8 + 6.0i along a, 9.8 + 9.2i along b and 8.8 + 13i along c. Depending on the polarisation, it reflects 27% along a, 36% along b and 41% along c, a contrast of 14 points.", "The absorption of a small sphere of it in water has no strong, clear peak between 0.5 and 5 eV, but rises to 62 μm² per μm³ by 5 eV. The sphere's plasmon needs ε₁ near −3.5 and a small ε₂.", "From 0.3 eV, the lowest energy that is looked at, to 0.83 eV the crystal is hyperbolic: ε₁ is negative for one polarisation and positive for another, and in both larger in size than ε₂. The loss matters least at 0.52 eV, where ε is −54 + 19i along a, 6.6 + 2.1i along b and 28 + 6.2i along c. Its upper end is set by the negative ε₁, and just beyond it ε is −9.3 + 10i along a."]}, "run_times": {"this_property": ["r²SCAN single point with independent-particle optics (16 atoms, 192 k-points, 225 bands, k·p interpolation between the k-points): 5.9 min on 4 vCPUs (AMD EPYC)."]}}